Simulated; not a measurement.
{"formula": "SrTiN2", "space_group": "P4/nmm", "property": "Seebeck coefficient against doping and temperature", "of": {"carriers": "electrons"}, "method": {"name": "Boltzmann equation at a constant relaxation time, on HSE06's bands with spin–orbit coupling, as our own script fitted them to its levels and r²SCAN's", "program": "The DFT code and BoltzTraP2 26.3.1"}, "notes": ["BoltzTraP2 interpolated the bands from 288 k-points that symmetry leaves distinct, and misses further points near the edges by about 1 meV.", "Each mass is that of one parabolic band with as many electrons and the same conductivity or Seebeck coefficient.", "While one sign of carrier conducts, the coefficient depends on how the relaxation time changes with energy, and not on its length. The second set of values has scattering in proportion to the density of states, which in doped crystals missed measurements by more, nearly always falling short, and sometimes had the wrong sign.", "The highest power factor is sought among the dopings of 10¹⁷ to 10²¹ per cm³ that give the coefficient the carriers' own sign, and leave the Fermi level within 0.5 eV of the gap.", "Doping only moves the Fermi level in the static crystal's bands, which is crude at 10²¹ per cm³. Phonon drag and polarons are left out, and whether the crystal can be so doped or so heated isn't calculated.", "The remaining notes are on the crystal's structure and ground state.", "The gap in r²SCAN is typically 20 to 30% too narrow, by our tests."], "caution": "Some of these results are doubtful; see the notes after them.", "values": {"net_doping_per_cm3": [1e+18, 1e+19, 1e+20, 1e+21], "seebeck_coefficient_microvolt_per_K": {"300 K": [-468, -270, -83, null], "600 K": [-528, -330, -136, null], "900 K": [-564, -366, -170, null]}, "seebeck_coefficient_with_scattering_by_density_of_states_microvolt_per_K": {"300 K": [-460, -262, -77, null], "600 K": [-519, -321, -126, null], "900 K": [-553, -354, -157, null]}, "seebeck_coefficient_by_axis_microvolt_per_K": {"a": {"300 K": [-468, -270, -83, null], "600 K": [-528, -330, -136, null], "900 K": [-564, -366, -170, null]}, "c": {"300 K": [-367, -168, 6, null], "600 K": [-430, -231, -49, null], "900 K": [-477, -300, -150, null]}}, "conductivity_over_relaxation_time_1e18_per_ohm_m_s": {"300 K": [0.081, 0.8, 7.7, null], "600 K": [0.077, 0.76, 7.3, null], "900 K": [0.073, 0.73, 7.0, null]}, "conductivity_over_relaxation_time_by_axis_1e18_per_ohm_m_s": {"a": {"300 K": [0.12, 1.2, 11, null], "600 K": [0.12, 1.1, 11, null], "900 K": [0.11, 1.1, 11, null]}, "c": {"300 K": [1.6e-05, 0.00014, 0.00033, null], "600 K": [7e-06, 6.4e-05, 0.00029, null], "900 K": [4.3e-06, 4.1e-05, 0.00026, null]}}, "fermi_level_above_the_conduction_band_bottom_eV": {"300 K": [-0.09, -0.02, 0.08, null], "600 K": [-0.21, -0.09, 0.07, null], "900 K": [-0.35, -0.17, 0.04, null]}, "conductivity_mass_in_electron_masses": {"300 K": [0.35, 0.35, 0.37, null], "600 K": [0.37, 0.37, 0.38, null], "900 K": [0.39, 0.39, 0.4, null]}, "seebeck_mass_in_electron_masses": {"300 K": [0.82, 0.8, 0.62, null], "600 K": [0.66, 0.65, 0.57, null], "900 K": [0.58, 0.57, 0.53, null]}, "highest_power_factor_over_relaxation_time_1e10_W_per_m_K2_s": {"300 K": 7.5, "600 K": 14, "900 K": 20}, "doping_at_that_power_factor_per_cm3": {"300 K": 3e+19, "600 K": 7e+19, "900 K": 1e+20}, "seebeck_coefficient_at_that_power_factor_microvolt_per_K": {"300 K": -169, "600 K": -170, "900 K": -173}, "gap_of_these_bands_eV": 1.94}, "structure": {"origin_choice": 2, "cell": {"a": 3.879, "c": 7.706}, "sites": [["Sr", "2c", 0.25, 0.25, 0.3382], ["Ti", "2c", 0.25, 0.25, 0.9133], ["N", "2a", 0.75, 0.25, 0], ["N", "2c", 0.25, 0.25, 0.6765]], "relaxed_in": "r²SCAN", "starting_structure": "a calculated one from the Materials Project"}, "ground_state": {"method": "r²SCAN", "program": "dft", "energy_above_hull_meV_per_atom": 0, "magnetic_order": "none"}, "notes_on_the_results": {"notes": ["The bands are r²SCAN's, corrected by a fit to HSE06's own levels at 44 k-points. Near the edges the fit misses a point that is left out of it by about 1 meV, on average.", "The bands have a gap of 1.94 eV, against a gap of 1.16 eV in r²SCAN with spin–orbit coupling.", "Within 0.3 eV of their bottom, the conduction bands have minima at Γ (one valley).", "A null Seebeck coefficient at one doping is where the Fermi level would lie over 0.5 eV beyond the gap, which wasn't calculated.", "The values without an axis are for grains of all orientations side by side. It can conduct under 5% as well along c as it does at best, so the coefficient there is of little use."], "on_the_method": {"known_error": "In our only tests with gaps over 1 eV in r²SCAN, on three oxides and TiCoSb, whose gaps reach 2.2 eV, it fell short of all 14 measured coefficients, typically by a third."}}, "run_times": {"this_property": ["r²SCAN+SOC single point with band energies, 4 runs (8 atoms, 72 k-points): from 7 s (bands at 46 k-points) to 14 s (bands at 127 k-points) on 16 vCPUs (AMD EPYC), summing to 42 s.", "r²SCAN+SOC single point with band energies, 2 runs (8 atoms, 72 k-points): 12 s (bands at 7 k-points) and 14 s (bands at 12 k-points) on 4 vCPUs (AMD EPYC).", "Gaussian-process model of a hybrid's correction to the bands, 3 runs: 2 s each on 4 vCPUs (Intel Xeon), summing to 6 s.", "HSE06+SOC single point with band energies, 2 runs (8 atoms, 75 k-points, light settings): 78 s (bands at 14 k-points) and 83 s (bands at 18 k-points) on 16 vCPUs (AMD EPYC).", "BoltzTraP2, band interpolation and Boltzmann transport (8 atoms, 9 bands, 288 irreducible k-points): 7 s on 4 vCPUs (Intel Xeon).", "BoltzTraP2, band interpolation and search for valleys (8 atoms, 9 bands, 288 irreducible k-points): 3 s on 4 vCPUs (Intel Xeon).", "Together these used 57 vCPU-minutes."]}}